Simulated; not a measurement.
{"formula": "Co3(P2O7)2", "space_group": "P-1", "property": "magnetic ground state among collinear orders", "method": {"name": "r²SCAN+U (U = 2.3 eV on Co)", "program": "dft", "known_error": "On oxides and halides with a U in our tests, it told rightly whether a magnet has a net moment or is an antiferromagnet in 158 of 184, missed measured ordered moments by 0.3 μB on average, and gave an order to 10 of 11 that really have none. Its competing phases and elements may have used any of our builds. Put on one zero, their energies agreed within 0.13 meV per atom in nine of ten, but about one magnetic run in fifty ended in another state."}, "notes": ["The moments are spins alone, and a site's is that within a sphere whose radius is about 0.4 of its atom's shortest bond.", "A label such as Co1 counts that element's sites, in the structure's order.", "In our tests on oxides, the gap in r²SCAN with a U missed measured ones by 0.5 eV on average, and was about as often too wide as too narrow."], "caution": "Some of these results are doubtful; see the notes after them.", "values": {"magnetic_order": "antiferromagnetic", "kind_of_order_is_decided_in_this_method": false, "net_moment_μB_per_formula_unit": 0.0, "site_moments_μB": {"Co1": [2.61, -2.61], "Co2": [2.92, -2.92], "O1": [0.03, -0.03], "O2": [0.15, -0.15], "O5": [0.13, -0.13], "O6": [0.13, -0.13], "O7": [0.08, -0.08]}, "list_of_orders": [{"order": "the ground state's order (spins opposed in none of the Co2–Co2 pairs at 3.09 Å, none of the Co1–Co2 pairs at 3.92 Å, all of the Co2–Co2 pairs at 4.70 Å and all of the Co1–Co2 pairs at 4.95 Å)", "energy_meV_per_magnetic_atom": -20}, {"order": "spins opposed in none of the Co2–Co2 pairs at 3.09 Å, all of the Co1–Co2 pairs at 3.92 Å, all of the Co2–Co2 pairs at 4.70 Å and none of the Co1–Co2 pairs at 4.95 Å", "energy_meV_per_magnetic_atom": -18.0}, {"order": "spins opposed in none of the Co2–Co2 pairs at 3.09 Å, none of the Co1–Co2 pairs at 3.92 Å, all of the Co2–Co2 pairs at 4.70 Å and none of the Co1–Co2 pairs at 4.95 Å", "energy_meV_per_magnetic_atom": -16.1}, {"order": "spins opposed in all of the Co2–Co2 pairs at 3.09 Å, none of the Co1–Co2 pairs at 3.92 Å, none of the Co2–Co2 pairs at 4.70 Å and all of the Co1–Co2 pairs at 4.95 Å", "energy_meV_per_magnetic_atom": -15.1}, {"order": "parallel spins", "energy_meV_per_magnetic_atom": 0}]}, "structure": {"cell": {"a": 5.597, "b": 6.877, "c": 7.297, "alpha": 98.12, "beta": 91.21, "gamma": 108.53}, "sites": [["Co", "1a", 0, 0, 0], ["Co", "2i", 0.354, 0.5227, 0.3263], ["P", "2i", 0.0752, 0.2992, 0.6792], ["P", "2i", 0.3596, 0.6968, 0.932], ["O", "2i", 0.0115, 0.0953, 0.7439], ["O", "2i", 0.1445, 0.6631, 0.4245], ["O", "2i", 0.1527, 0.4733, 0.8584], ["O", "2i", 0.2375, 0.8545, 0.903], ["O", "2i", 0.3033, 0.3567, 0.5551], ["O", "2i", 0.4061, 0.2897, 0.1828], ["O", "2i", 0.4301, 0.6896, 0.131]], "relaxed_in": "r²SCAN+U (U = 2.3 eV on Co)", "starting_structure": "a calculated one from the Materials Project"}, "ground_state": {"method": "r²SCAN+U", "program": "dft", "energy_above_hull_meV_per_atom": 87}, "notes_on_the_results": {"notes": ["By their coarse meshes of k-points, the list's energies can be several meV off.", "Another structure of this formula, one from the Materials Project in space group P2_1/c, lies 46 meV per atom below the crystal.", "Spins are parallel out to 3.92 Å, and opposed in all of the Co2–Co2 pairs at 4.70 Å and in all of the Co1–Co2 pairs at 4.95 Å. The spins form alternating (1 0 −1) layers, 4.4 Å apart.", "This is the lowest state found from 18 collinear starts. The list's distances and energies, per Co, are from rougher runs with fewer k-points, on the structure relaxed from parallel spins. With the full k-points, and relaxed only where that promised a gain, this state lies 20 meV per Co below parallel spins. Relaxing this order promised next to no gain, so its structure is the one to which the parallel start relaxed. The list leaves out further states, from −13.9 up.", "The electrons with a U may settle in several states, and this is the lowest that a search found in this cell."]}}